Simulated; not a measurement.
{"formula": "Sr3Pd4Si2", "space_group": "C2/m", "property": "electric field gradients and quadrupole couplings", "method": {"name": "r²SCAN", "program": "our DFT code", "known_error": "In our tests on 74 crystals, 83 quadrupole couplings of various elements lay typically 10% from the measured ones, and within 25% four times in five, though small ones can be far off."}, "notes": ["The gradients are for atoms at rest. Vzz is the tensor's principal value of largest size. A coupling is the size of eQVzz/h, for the isotope's tabulated quadrupole moment Q (Stone, IAEA, INDC(NDS)-0833, 2021). A site's number counts its element's sites in the structure's order."], "caution": "Some of these results are doubtful; see the notes after them.", "values": {"sites": {"Sr1": {"Vzz_1e21_V_per_m2": -8.49, "asymmetry": 0.69, "isotope": "87Sr", "quadrupole_coupling_size_MHz": 62.6, "highest_NQR_line_MHz": 10.0}, "Sr2": {"Vzz_1e21_V_per_m2": -6.6, "asymmetry": 0.66, "isotope": "87Sr", "quadrupole_coupling_size_MHz": 48.7, "highest_NQR_line_MHz": 7.83}, "Pd1": {"Vzz_1e21_V_per_m2": 13.2, "asymmetry": 0.85, "Vzz_axis": "at 88° to its shortest bond (to Si)", "isotope": "105Pd", "quadrupole_coupling_size_MHz": 210, "highest_NQR_line_MHz": 57.0}, "Pd2": {"Vzz_1e21_V_per_m2": 10.6, "asymmetry": 0.14, "Vzz_axis": "at 77° to its shortest bond (to Si)", "isotope": "105Pd", "quadrupole_coupling_size_MHz": 169, "highest_NQR_line_MHz": 50.4}, "Si": {"Vzz_1e21_V_per_m2": 2.75, "asymmetry": 0.0}}}, "structure": {"cell": {"a": 11.1, "b": 4.242, "c": 8.773, "beta": 102.39}, "sites": [["Sr", "2a", 0, 0, 0], ["Sr", "4i", 0.3815, 0, 0.6156], ["Pd", "4i", 0.097, 0, 0.6474], ["Pd", "4i", 0.2711, 0, 0.9152], ["Si", "4i", 0.3177, 0, 0.2095]], "relaxed_in": "r²SCAN", "starting_structure": "a calculated one from the Alexandria database"}, "ground_state": {"method": "r²SCAN", "program": "our DFT code", "energy_above_hull_meV_per_atom": 47, "magnetic_order": "none"}, "notes_on_the_results": {"notes": ["By Löwdin's projections, Pd1's d orbitals hold 9.35 electrons, and dxy + dx²−y² − (dxz + dyz)/2 − dz² is −0.11, with z along the axis of Vzz; Pd2's d orbitals hold 9.31 electrons, and dxy + dx²−y² − (dxz + dyz)/2 − dz² is −0.14, with z along the axis of Vzz. These counts move charge from anions to cations, so they compare only between sites with like neighbours, and to about 0.03 electron. A positive imbalance makes Vzz more positive, but uneven p orbitals, which aren't counted, often outweigh it.", "The gradient at Pd1 and Pd2 is what is left of large parts that cancel. In our repeats of gradients over 0.3 × 10²¹ V/m² that passed our other checks, our DFT code's and VASP's sizes differed by over a quarter at 3 of 36 sites of Pd and 12 of 55 of Pt.", "At Sr1, Sr2 and Si, a coarser mesh of k-points may change the gradient by up to a quarter, or by 0.04 × 10²¹ V/m² where it is small.", "Where the asymmetry is near 1, Vzz's sign and axis say little.", "The remaining notes are on the crystal's structure and ground state.", "Another structure of this formula, one from Alexandria in space group C2/m too but with its atoms arranged differently, lies 14 meV per atom below the crystal."]}, "run_times": {"this_property": ["Our DFT code, r²SCAN single point with electric field gradients, 2 runs (9 atoms): 23 s (960 k-points) and 24 s (2,304 k-points) on 16 vCPUs.", "Our DFT code, r²SCAN single point (9 atoms, 480 k-points): 31 s on 16 vCPUs (Intel Xeon).", "Together these used 21 vCPU-minutes."]}}